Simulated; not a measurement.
{"formula": "Li2Ca2Ta3O10", "space_group": "I4/mmm", "property": "Bader charges", "method": {"name": "r²SCAN, with Bader's analysis of the density", "program": "our DFT code", "known_error": "In our tests on over 100 crystals, our DFT code's and VASP's mean charges of an element differed by 0.01 e in the median, and by about 0.3 e at most, in perchlorates, where our DFT code's match a calculation with all the electrons."}, "notes": ["A Bader charge is not an oxidation state: in a salt it's usually smaller, and in an alloy it also counts how the atoms share the space.", "Our own script averages the atoms' charges, and gives any maximum of the density on a bond between two like atoms of a non-metal or metalloid to those atoms.", "Electrons between the atoms, as in an electride, count as an atom's unless the density has a maximum there.", "The values leave out spin–orbit coupling."], "structure": {"cell": {"a": 3.951, "c": 26.145}, "sites": [["Li", "4d", 0, 0.5, 0.25], ["Ca", "4e", 0, 0, 0.4152], ["Ta", "2a", 0, 0, 0], ["Ta", "4e", 0, 0, 0.1555], ["O", "4c", 0, 0.5, 0], ["O", "4e", 0, 0, 0.075], ["O", "4e", 0, 0, 0.2272], ["O", "8g", 0, 0.5, 0.1447]], "relaxed_in": "r²SCAN", "starting_structure": "a calculated one from the Materials Project"}, "values": {"mean_charges_e": {"Li": 0.91, "Ca": 1.64, "Ta": 2.89, "O": -1.38}, "mean_basin_volumes_Å3": {"Li": 3.3, "Ca": 12.5, "Ta": 9.2, "O": 14.5}}, "ground_state": {"method": "r²SCAN", "program": "our DFT code", "energy_above_hull_meV_per_atom": 58, "magnetic_order": "none"}, "notes_on_the_results": {"notes": ["The remaining notes are on the crystal's structure and ground state.", "Spin–orbit coupling takes the ground state's density of states at the Fermi level from 0.15 to 0.12 per eV per atom."]}, "run_times": {"this_property": ["Our DFT code, r²SCAN single point with Bader charges (17 atoms, 484 k-points): 33 s on 4 vCPUs (AMD EPYC)."]}}